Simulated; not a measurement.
{"material": "amorphous SiO₂/largely crystalline HfO₂ with an oxide layer of 50% Ge and 50% Pm", "family": "dipole layers between amorphous silica and largely crystalline hafnia", "design": {"dopant": "Pm", "codopant": "Ge", "share": 50}, "added_cations_1e14_per_cm2": {"Ge": 3.63, "Pm": 3.63}, "method": "Learned potentials made this structure. NEP89 quenched the two films, and PET-MAD relaxed them, and then, with every mass set to 25 u, melted the middle of the stack at 5000 K, held it at 3200 K for 4.5 ps, cooled it to 1400 K in 9 ps and then to 100 K, and relaxed it. r²SCAN in our DFT code at 500 eV (PAW, Γ point, dipole correction) then relaxed it for up to 12 steps, towards 0.12 eV/Å. Atoms tagged 0 stayed where the potentials put them, and those tagged 2 moved as one body. The undoped stacks' and crystalline oxides' values were calculated beforehand in our DFT code, with the same PAW files. A threshold shift is the vacuum step of a blank, which is the same stack with a layer of HfO₂, less this stack's. The learned potential is poor for open 4f shells, so it melted La in place of Pm, and only the DFT relaxation tells the two apart. There Pm is trivalent, with its 4f electrons held in the core, so their levels are left out of the gap.", "check_against_measurements": "This method missed its check: for six elements, differences between mean shifts were 0.32 V off, where 0.25 was allowed and predicting no change gives 0.44. That supports a large change's direction, and not its size. The other quantities are unchecked. No measured shift was compared for Ge. No measured shift was compared for Pm.", "limits": "There is no silicon channel, gate metal or fixed charge, and the layer was put at the interface by hand. The potentials have no explicit long-range electrostatics. PET-MAD's energies favour large dipoles more than r²SCAN's do, so it probably exaggerates differences between layers. The slab's free faces can set its gap. The melt's height is fixed by an assumed volume for each oxide, which the added thickness mostly repeats.", "note": "This is one small glass. Its step scatters from glass to glass by 0.6 to 1.2 V, depending on the layer, so only the mean of many is a prediction. A state's shares are as our DFT code divides it among the atoms, and another division would give other shares.", "caution": "Some of these results are doubtful; see the notes after them.", "zero_of_the_shifts": "The blank only adds HfO₂ to HfO₂, which should shift nothing, yet its vacuum step lies 0.26 ± 0.05 V from that of the stack with no layer, for an unknown cause. So the zero of these shifts is unsure by about that much, and those from the blank were mostly more negative than the measured ones. This layer's mean shift is negative from the blank and positive from the stack with no layer, so the calculation doesn't show which way it moves a threshold.", "threshold_shift_of_all_cells_V": {"mean": -0.233, "standard_error": 0.072, "cells": 126, "mean_from_the_stack_with_no_layer": 0.036}, "r2SCAN": {"vacuum_step_hafnia_less_silica_eV": -0.792, "slab_gap_eV": 3.831, "highest_filled_state_shares": {"O": 0.95, "Si": 0.03, "Hf": 0.01, "Ge": 0.0, "Pm": 0.01}, "lowest_empty_state_shares": {"O": 0.56, "Si": 0.06, "Hf": 0.16, "Ge": 0.18, "Pm": 0.05}, "threshold_shift_V": -0.757, "largest_force_left_eV_per_angstrom": 0.699, "dopants": {"Ge": {"effective_coordination_number": 3.97, "oxygen_bond_angstrom": 1.771, "share_of_its_oxygens_on_Si": 0.43, "share_of_its_oxygens_on_Hf": 0.29}, "Pm": {"effective_coordination_number": 5.89, "oxygen_bond_angstrom": 2.389, "share_of_its_oxygens_on_Si": 0.2, "share_of_its_oxygens_on_Hf": 0.65}}, "Si_O_Si_bridges": 43, "oxygens_on_one_Si": 10, "O_O_bonds": 0}, "structure_from_the_learned_potentials": {"cell_angstrom": [10.5, 10.5, 29.0], "elements": "O O Si O O O O O O O Si O O O Si Si O O Si Si O O Si Si O O Si O Si Si O Si Si Si Si Si O Si Si O Si O Si O O O O O Si O O O O O O Si O O O O O O O Si O O Si O O O O O Hf O O Hf O O O O O Hf Hf Hf O Hf O O O O Hf O O O Hf O O Hf Hf O O O O O O O Hf O O O Hf Hf Hf O O O O O O O O Hf O O O Hf Hf Hf O Hf O Hf O O Hf O O O O Hf Hf Hf O O Ge O O O O Ge O O Pm O O Ge O O O Ge Pm O O Pm O Pm", "tags": "0101110100101101000010010111110001110000000001010000111101111101111110002112122122111122222122111122112112122111211221212211211212222112112212211111111111111111111111", "positions_angstrom": [[8.918, 8.432, 8.205], [3.307, 0.673, 11.957], [9.775, 1.052, 6.971], [7.979, 10.38, 9.912], [9.339, 8.357, 10.719], [5.618, 0.744, 10.85], [4.837, 8.443, 7.803], [9.446, 6.949, 12.806], [6.283, 1.078, 8.419], [0.777, 1.049, 6.384], [6.194, 8.085, 11.636], [5.702, 6.305, 5.374], [0.656, 0.245, 10.911], [4.908, 6.266, 9.744], [7.134, 6.383, 6.247], [0.674, 10.327, 12.485], [3.78, 4.45, 5.12], [2.109, 9.531, 5.259], [1.842, 8.138, 6.1], [5.511, 2.351, 7.773], [7.404, 8.632, 12.622], [2.535, 3.349, 7.073], [4.111, 5.93, 5.77], [8.746, 3.493, 10.285], [6.579, 3.515, 7.55], [9.71, 9.731, 12.916], [0.421, 1.435, 9.8], [3.176, 5.668, 11.59], [9.012, 8.391, 12.3], [8.255, 8.814, 9.62], [4.159, 5.885, 7.394], [8.142, 3.76, 7.272], [2.794, 3.078, 8.642], [4.003, 8.102, 16.553], [2.001, 4.664, 11.083], [9.698, 5.354, 12.488], [8.94, 2.442, 6.672], [2.239, 0.499, 5.957], [9.228, 8.556, 6.614], [8.087, 7.658, 5.845], [5.133, 6.892, 8.237], [8.111, 5.044, 6.247], [3.501, 2.99, 5.809], [4.367, 2.756, 8.842], [4.866, 2.257, 6.299], [10.138, 2.673, 10.504], [2.849, 6.98, 5.451], [5.223, 4.106, 11.734], [3.508, 9.333, 8.132], [3.264, 0.193, 7.238], [6.653, 6.576, 7.789], [2.259, 8.384, 7.669], [6.83, 8.131, 10.115], [0.627, 5.28, 11.677], [1.898, 1.603, 16.938], [4.315, 10.328, 11.05], [0.204, 7.961, 6.157], [2.264, 4.404, 9.478], [7.525, 2.431, 10.424], [5.731, 6.625, 12.102], [4.905, 9.042, 11.856], [6.105, 1.969, 13.741], [8.663, 4.085, 8.783], [6.882, 1.05, 9.922], [3.6, 9.789, 9.687], [8.656, 4.652, 11.42], [4.77, 5.615, 11.254], [1.851, 1.848, 9.166], [2.102, 3.145, 11.607], [9.102, 10.183, 6.362], [2.8, 1.732, 5.026], [9.939, 0.973, 8.591], [10.369, 7.967, 23.547], [5.207, 10.317, 20.411], [5.232, 2.639, 20.206], [6.869, 2.719, 23.549], [4.592, 2.727, 16.613], [1.622, 4.012, 23.921], [3.369, 1.244, 22.16], [5.977, 0.452, 17.048], [10.367, 9.218, 21.963], [3.369, 2.718, 23.547], [3.909, 0.944, 16.966], [10.332, 5.407, 15.801], [1.496, 10.224, 20.29], [7.86, 1.051, 17.744], [8.619, 1.573, 23.974], [3.369, 6.495, 22.162], [6.87, 6.494, 22.161], [8.618, 9.262, 23.921], [8.619, 5.382, 22.449], [7.902, 0.034, 19.528], [10.37, 6.496, 22.158], [1.618, 1.571, 23.972], [3.377, 3.047, 20.007], [10.367, 7.391, 15.946], [0.636, 9.941, 15.644], [1.051, 1.006, 18.652], [3.369, 7.968, 23.549], [5.119, 1.572, 23.973], [2.206, 7.805, 19.761], [3.464, 4.349, 18.557], [10.368, 1.245, 22.161], [2.769, 7.944, 15.448], [7.245, 2.8, 18.406], [5.12, 6.822, 23.973], [6.627, 4.017, 19.837], [6.868, 9.217, 21.965], [10.368, 3.969, 21.967], [4.943, 7.942, 19.569], [8.329, 6.428, 18.477], [0.186, 8.315, 19.917], [6.87, 7.967, 23.548], [8.429, 7.843, 20.135], [3.278, 1.076, 19.002], [5.115, 4.012, 23.922], [8.616, 4.014, 23.923], [0.07, 9.418, 18.244], [6.869, 1.245, 22.162], [1.236, 2.665, 19.763], [8.621, 6.821, 23.974], [5.119, 0.131, 22.448], [8.695, 5.215, 16.831], [10.357, 6.565, 19.037], [3.369, 3.968, 21.964], [3.492, 9.509, 19.741], [6.768, 8.989, 19.919], [1.618, 0.132, 22.446], [5.028, 5.31, 20.43], [5.119, 5.382, 22.449], [5.118, 9.262, 23.922], [8.618, 0.133, 22.448], [6.869, 3.967, 21.966], [1.847, 5.261, 20.352], [3.611, 6.289, 19.347], [1.617, 9.262, 23.92], [1.126, 3.95, 15.152], [8.662, 4.846, 20.09], [3.369, 9.216, 21.964], [10.369, 2.718, 23.549], [0.238, 4.504, 19.459], [1.618, 5.382, 22.449], [1.618, 6.822, 23.974], [8.239, 8.119, 17.487], [2.126, 9.448, 14.853], [1.005, 1.251, 13.305], [8.669, 10.214, 16.096], [3.554, 9.332, 17.634], [5.352, 8.507, 15.807], [9.73, 8.891, 16.656], [6.584, 5.452, 18.386], [8.088, 2.149, 15.909], [6.481, 10.336, 14.874], [9.84, 1.631, 17.925], [0.704, 4.616, 17.562], [2.548, 2.001, 12.783], [5.259, 4.663, 14.603], [9.512, 4.763, 13.971], [3.419, 0.141, 15.114], [5.2, 3.398, 13.406], [10.38, 1.873, 15.548], [3.502, 2.88, 13.892], [3.844, 6.665, 17.342], [6.753, 3.93, 16.282], [1.744, 9.27, 13.102], [3.107, 4.374, 16.167]]}, "structure_after_r2SCAN": {"cell_angstrom": [10.5, 10.5, 29.0], "elements": "O O Si O O O O O O O Si O O O Si Si O O Si Si O O Si Si O O Si O Si Si O Si Si Si Si Si O Si Si O Si O Si O O O O O Si O O O O O O Si O O O O O O O Si O O Si O O O O O Hf O O Hf O O O O O Hf Hf Hf O Hf O O O O Hf O O O Hf O O Hf Hf O O O O O O O Hf O O O Hf Hf Hf O O O O O O O O Hf O O O Hf Hf Hf O Hf O Hf O O Hf O O O O Hf Hf Hf O O Ge O O O O Ge O O Pm O O Ge O O O Ge Pm O O Pm O Pm", "tags": "0101110100101101000010010111110001110000000001010000111101111101111110002112122122111122222122111122112112122111211221212211211212222112112212211111111111111111111111", "positions_angstrom": [[8.918, 8.432, 8.205], [3.277, 0.699, 11.805], [9.775, 1.052, 6.971], [8.001, 10.347, 9.918], [9.397, 8.27, 10.67], [5.652, 0.752, 10.858], [4.837, 8.443, 7.803], [9.523, 6.849, 12.798], [6.283, 1.078, 8.419], [0.777, 1.049, 6.384], [6.261, 8.07, 11.646], [5.702, 6.305, 5.374], [0.669, 0.208, 10.844], [4.933, 6.284, 9.738], [7.134, 6.383, 6.247], [0.845, 10.229, 12.385], [3.78, 4.45, 5.12], [2.109, 9.531, 5.259], [1.842, 8.138, 6.1], [5.511, 2.351, 7.773], [7.536, 8.601, 12.58], [2.535, 3.349, 7.073], [4.111, 5.93, 5.77], [8.794, 3.464, 10.264], [6.579, 3.515, 7.55], [9.89, 9.603, 12.871], [0.447, 1.424, 9.784], [3.35, 5.544, 11.644], [9.144, 8.295, 12.257], [8.282, 8.784, 9.628], [4.159, 5.885, 7.394], [8.142, 3.76, 7.272], [2.794, 3.078, 8.642], [4.599, 7.718, 15.942], [2.125, 4.653, 11.064], [9.872, 5.305, 12.352], [8.94, 2.442, 6.672], [2.239, 0.499, 5.957], [9.228, 8.556, 6.614], [8.087, 7.658, 5.845], [5.133, 6.892, 8.237], [8.111, 5.044, 6.247], [3.501, 2.99, 5.809], [4.367, 2.756, 8.842], [4.866, 2.257, 6.299], [10.199, 2.68, 10.483], [2.849, 6.98, 5.451], [5.514, 4.074, 11.508], [3.508, 9.333, 8.132], [3.264, 0.193, 7.238], [6.653, 6.576, 7.789], [2.259, 8.384, 7.669], [6.866, 8.1, 10.116], [0.756, 5.375, 11.495], [2.538, 1.176, 16.605], [4.35, 10.316, 11.036], [0.204, 7.961, 6.157], [2.339, 4.413, 9.462], [7.595, 2.389, 10.408], [5.834, 6.596, 12.097], [4.983, 9.039, 11.839], [6.827, 1.969, 13.483], [8.663, 4.085, 8.783], [6.913, 1.027, 9.915], [3.64, 9.755, 9.68], [8.742, 4.648, 11.367], [4.921, 5.573, 11.219], [1.865, 1.844, 9.14], [2.13, 3.147, 11.617], [9.102, 10.183, 6.362], [2.8, 1.732, 5.026], [9.939, 0.973, 8.591], [11.126, 7.343, 23.024], [5.991, 9.696, 19.865], [5.952, 2.088, 19.599], [7.625, 2.095, 23.027], [5.279, 2.264, 16.127], [2.378, 3.388, 23.398], [4.125, 0.62, 21.637], [6.597, 0.019, 16.718], [11.124, 8.594, 21.441], [4.125, 2.094, 23.024], [4.537, 0.5, 16.533], [10.991, 4.978, 15.431], [2.262, 9.595, 19.804], [8.478, 0.539, 17.436], [9.376, 0.949, 23.451], [4.125, 5.871, 21.639], [7.626, 5.87, 21.638], [9.374, 8.638, 23.399], [9.376, 4.758, 21.926], [8.655, -0.488, 19.194], [11.126, 5.872, 21.635], [2.374, 0.947, 23.449], [4.107, 2.594, 19.471], [10.758, 6.926, 15.762], [1.113, 9.568, 15.428], [1.758, 0.444, 18.3], [4.126, 7.344, 23.026], [5.875, 0.948, 23.45], [2.97, 7.196, 19.21], [4.134, 3.876, 17.956], [11.125, 0.621, 21.638], [3.267, 7.635, 14.925], [7.966, 2.365, 17.857], [5.876, 6.198, 23.451], [7.328, 3.494, 19.33], [7.624, 8.593, 21.442], [11.124, 3.345, 21.444], [5.684, 7.362, 18.989], [9.051, 5.87, 17.975], [0.926, 7.63, 19.484], [7.627, 7.343, 23.026], [9.321, 7.209, 19.749], [3.99, 0.551, 18.556], [5.871, 3.388, 23.399], [9.372, 3.39, 23.401], [0.65, 8.848, 17.92], [7.626, 0.621, 21.639], [1.991, 2.097, 19.359], [9.378, 6.197, 23.451], [5.875, -0.493, 21.926], [9.316, 4.614, 16.337], [11.121, 5.916, 18.456], [4.125, 3.344, 21.441], [4.272, 8.947, 19.23], [7.629, 8.352, 19.298], [2.374, -0.492, 21.923], [5.67, 4.678, 19.896], [5.875, 4.758, 21.926], [5.874, 8.638, 23.399], [9.374, -0.491, 21.926], [7.625, 3.343, 21.443], [2.585, 4.626, 19.828], [4.386, 5.798, 18.737], [2.373, 8.638, 23.397], [1.802, 3.571, 14.557], [9.377, 4.305, 19.594], [4.125, 8.592, 21.441], [11.125, 2.094, 23.027], [0.924, 3.888, 19.016], [2.374, 4.758, 21.926], [2.374, 6.198, 23.451], [8.552, 7.707, 17.419], [2.571, 9.174, 14.481], [1.185, 1.101, 13.275], [9.082, 9.624, 15.85], [4.188, 8.864, 17.12], [5.875, 8.266, 15.167], [10.334, 8.517, 16.352], [7.281, 4.952, 17.914], [8.73, 1.534, 15.481], [7.208, 10.192, 14.576], [10.486, 1.054, 17.666], [1.191, 3.752, 17.03], [2.661, 2.031, 12.792], [5.781, 4.417, 14.394], [9.943, 4.523, 13.742], [3.841, -0.132, 14.684], [5.705, 3.23, 13.1], [11.068, 1.689, 15.511], [4.066, 2.633, 13.612], [4.473, 6.227, 16.672], [7.429, 3.349, 15.769], [1.935, 9.104, 12.8], [3.84, 3.938, 15.704]]}, "notes_on_the_results": {"known_limit": "Where our DFT code holds a lanthanide's 4f shell in the core, it uses pslibrary's PAW files with an added f projector. That projector was set by agreement with VASP, so a repeat in VASP isn't wholly independent. "}, "run_times": ["melt and quench of 2 cells with the learned potential PET-MAD, 64 runs (166 atoms): 2,229 to 7,440 s each on 4 vCPUs (AMD EPYC, Intel Xeon).", "r²SCAN relaxation in our DFT code, 127 runs (166 atoms): 146 to 2,264 s each on 16 vCPUs (AMD EPYC, Intel Xeon).", "HSE06 single point in our DFT code, 4 runs (166 atoms): 524 to 1,050 s each on 16 vCPUs (AMD EPYC, Intel Xeon)."]}